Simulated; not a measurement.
{"formula": "YNi3Ge2", "space_group": "C2/m", "property": "Bader charges", "method": {"name": "r²SCAN, with Bader's analysis of the density", "program": "our DFT code", "known_error": "In our tests on over 100 crystals, our DFT code's and VASP's mean charges of an element differed by 0.01 e in the median, and by about 0.3 e at most, in perchlorates, where our DFT code's match a calculation with all the electrons."}, "notes": ["Sites are numbered by element in the order of the structure's list, and are given only where an element's atoms differ by 0.05 e or more.", "A Bader charge is not an oxidation state: in a salt it's usually smaller, and in an alloy it also counts how the atoms share the space.", "Our own script averages the atoms' charges, and gives any maximum of the density on a bond between two like atoms of a non-metal or metalloid to those atoms.", "Electrons between the atoms, as in an electride, count as an atom's unless the density has a maximum there."], "caution": "The crystal's structure or ground state is in some doubt; see the notes after the results.", "structure": {"cell": {"a": 15.489, "b": 3.828, "c": 9.375, "beta": 107}, "sites": [["Y", "2a", 0, 0, 0], ["Y", "4i", 0.1569, 0, 0.7015], ["Ni", "2d", 0, 0.5, 0.5], ["Ni", "4i", 0.0473, 0, 0.3406], ["Ni", "4i", 0.2143, 0, 0.391], ["Ni", "4i", 0.323, 0, 0.0306], ["Ni", "4i", 0.3758, 0, 0.7969], ["Ge", "4i", 0.1991, 0, 0.1303], ["Ge", "4i", 0.3594, 0, 0.5441], ["Ge", "4i", 0.4669, 0, 0.2238]], "relaxed_in": "r²SCAN", "starting_structure": "a calculated one from the Alexandria database"}, "values": {"mean_charges_e": {"Y": 1.73, "Ni": -0.3, "Ge": -0.41}, "charges_of_unlike_sites_e": {"Ni1": -0.28, "Ni2": -0.25, "Ni3": -0.3, "Ni4": -0.35, "Ni5": -0.32, "Ge1": -0.38, "Ge2": -0.25, "Ge3": -0.61}, "mean_basin_volumes_Å3": {"Y": 14.6, "Ni": 13.5, "Ge": 16.8}}, "ground_state": {"method": "r²SCAN", "program": "our DFT code", "energy_above_hull_meV_per_atom": 0, "magnetic_order": "ferromagnetic", "kind_of_order_is_decided_in_this_method": false}, "notes_on_the_results": {"notes": ["The remaining notes are on the crystal's structure and ground state.", "The magnetic order is undecided, since the lowest states are too close to rank with confidence. DFT often gives a metal weak moments that the real one lacks, so this one's may not be real."]}, "run_times": {"this_property": ["Our DFT code, r²SCAN single point with Bader charges (18 atoms, 392 k-points, spin-polarised): 4.0 min on 16 vCPUs (Intel Xeon)."]}}